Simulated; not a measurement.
{"title": "Later ligand exchange, on hydroxylated α-Al₂O₃(0001), with 15.3 bridging OH per nm²: first SiMe₂(NMe₂)₂ binds at O–H and loses NMe₂ as HNMe₂; and in this step the grafted group loses NMe₂ as HNMe₂ to another O–H", "sort": "later ligand exchange", "process": "Steps of this sort occur in an inhibitor's adsorption for area-selective deposition. These molecules and this surface are one of many combinations that were calculated for comparison, and need not be a working process.", "equation": "O–H* + O–SiMe₂(NMe₂)* → (O)₂SiMe₂* + HNMe₂", "notation": "A star marks what is bound to the surface. The atoms before a grafted atom count the surface's hydrogens that its ligands have taken, and it may be bonded to more. Me is methyl and NMe₂ is dimethylamido.", "surface": "hydroxylated α-Al₂O₃(0001), with 15.3 bridging OH per nm², carrying the product of O–H* + SiMe₂(NMe₂)₂ → O–SiMe₂(NMe₂)* + HNMe₂. Its Si atom is bonded to one O of the face's own", "molecules": ["SiMe₂(NMe₂)₂, bis(dimethylamino)dimethylsilane", "HNMe₂, dimethylamine"], "series": [{"series": "on several surfaces: first SiMe₂(NMe₂)₂ binds at X–H and loses NMe₂ as HNMe₂; and in this step the grafted group loses NMe₂ as HNMe₂ to another X–H", "what_changes": "the surface", "here": "hydroxylated α-Al₂O₃(0001), with 15.3 bridging OH per nm²"}, {"series": "on hydroxylated α-Al₂O₃(0001), with 15.3 bridging OH per nm²: first a precursor of Si binds at O–H and loses NMe₂ as HNMe₂; and in this step the grafted group loses NMe₂ as HNMe₂ to another O–H", "what_changes": "the rest of the precursor", "here": "SiMe₂(NMe₂)₂"}, {"series": "on hydroxylated α-Al₂O₃(0001), with 15.3 bridging OH per nm²: SiMe₂(NMe₂)₂ loses one NMe₂ after another, the first as it arrives from the gas", "what_changes": "the number of ligands already lost", "here": 1}], "method": {"slab": "The slab was cut from the bulk crystal, with 4 Al–O₃–Al layers, of which the lowest is held. Each outer Al was replaced by three H. Its back is bare and relaxed. The cell has r²SCAN+rVV10's own lattice constants. For this record DFT relaxed all but the 35 held atoms of the slab's 171 (Al₄₉SiC₄H₃₂NO₈₄), in a periodic cell of 12.58 by 12.58 Å at 120° (1.37 nm²) that is 22.5 Å high.", "dft": "Plane-wave PAW DFT in our DFT code, with a cutoff of 540 eV (around which the plane waves fade out), the Γ point alone, Gaussian smearing of 0.01 eV and a dipole correction. Each gas is one molecule in a box, at the same cutoff. Structures were converged on r²SCAN+rVV10's own forces, to 0.03 eV/Å unless a doubt says otherwise, by our optimiser, in which a learned potential only chooses the next point. Each energy is then a single point with a search for lower electronic states, magnetic ones included. The values in HSE06-D3(BJ), rev-vdW-DF2, RPBE and ωB97M-V are such single points on r²SCAN+rVV10's structures, and not those methods' own minima or saddles. RPBE has no dispersion term, so can put a state that dispersion binds, as it does a large adsorbed molecule, far too high.", "search": "Paths were searched with the potential PET-MAD (PET-MAD-S 1.6, learned from r²SCAN without spin), with D3(BJ) added. From 9 choices of reacting atoms it relaxed 202 poses with the bonds half made, tried to climb from 32 of them to saddles, and drove the bonds from 20 other starts, and found 38 paths, repeats included. The choices were of these sorts: at an OH bonded to two Al, with that group's own hydrogen; at an OH bonded to two Al, with the proton of a neighbour, an OH bonded to two Al. A second learned potential made 151 further searches for saddles. 7 of the lowest paths were then tried in DFT. The record gives one that runs downhill from the gas if there is one, and otherwise the lowest, preferring those without side reactions. Each saddle has a negative curvature in DFT, and was followed down on both sides. A lower path, or another reaction altogether, may exist.", "zero_point_terms": "They are harmonic, from the vibrations of 11 atoms at and around the reacting bonds, with all the others held. Each is for r²SCAN+rVV10's own states, and needn't suit a method whose value is between others. None is given for a value whose free molecule isn't wholly among those atoms.", "warnings": "The optimiser's points go through the program's interface for dynamics, which can warn of a trajectory's energy whenever the search jumps to an unrelated structure. A real change of electronic state at a given structure shows against its single point, and is then listed as a doubt."}, "known_errors": ["This sort of step missed our check against measurements. Against 4 measured apparent activation energies, of silanes with silica's OH and of water with Al–CH₃, with zero-point terms added, r²SCAN+rVV10 was off by 0.27 eV on average (31% of their mean size), and too low in 2. On the same structures the error was 0.26 eV (30%) in HSE06-D3(BJ), 0.28 eV (33%) in rev-vdW-DF2, 0.48 eV (56%) in RPBE. Of 5 differences over 0.3 eV between those cases, r²SCAN+rVV10 had the right sign in 3, and was off by 0.45 eV (55%) on average. One reference was measured in supercritical CO₂, and one is our slope through two measured rates. No barrier of a metal precursor, or on a nitride, was checked. As a rough test of energies, one molecule's ligand exchanges in r²SCAN+rVV10 released this share of a whole cycle's measured heat, which includes the film's condensation: 72% for Al₂O₃.", "In 97 random steps of this kind, searched with one potential, a second search with twice the tries found a path more than 0.1 eV lower, or one with no barrier, in 16, where barriers averaged 0.9 eV. Three slower ones hadn't ended, and neither search can find a mechanism that wasn't among its routes.", "On our structures, mostly of non-metals, VASP's single points repeated 133 of r²SCAN+rVV10's barriers to 0.008 eV on average (1% of their mean size), and 159 reaction energies to 0.012 eV (1%). A finer k-mesh moved such values by under 0.01 eV on average (under 1%), and by 0.17 eV at most.", "Energies are electronic ones, extrapolated to no smearing, with no zero-point, thermal or entropy terms and no spin–orbit coupling. They hold for this slab and coverage, and the slab's size wasn't varied for this case."], "reacting_bonds": {"site_and_mechanism": "at an OH bonded to two Al, with that group's own hydrogen", "bonds_to_form": ["H140–N164", "Si154–O121"], "bonds_to_break": ["O121–H140"], "bonds_free_to_break_or_stay": ["Si154–N164"]}, "outcome": "One saddle was found on the path.", "values": [{"quantity": "barrier", "definition": "The energy of the saddle less that of the surface before the step.", "eV": {"r²SCAN+rVV10": 1.0, "HSE06-D3(BJ)": 1.05, "rev-vdW-DF2": 0.92, "RPBE": 1.06, "ωB97M-V": 1.0}, "agreement": "The slab's 4 methods with dispersion span 0.13 eV, or 13% of r²SCAN+rVV10's value.", "zero_point_term_to_add_eV": {"r²SCAN+rVV10": -0.04}}, {"quantity": "reverse barrier", "definition": "The energy of the saddle less that of the path's end.", "eV": {"r²SCAN+rVV10": 0.92, "HSE06-D3(BJ)": 1.03, "rev-vdW-DF2": 0.85, "RPBE": 1.24, "ωB97M-V": 0.96}, "agreement": "The slab's 4 methods with dispersion span 0.18 eV, or 20% of r²SCAN+rVV10's value.", "zero_point_term_to_add_eV": {"r²SCAN+rVV10": -0.05}}, {"quantity": "reaction energy", "definition": "The energy of the products apart less that of the surface before the step. It's negative where the step releases energy. The surface after was relaxed from this path's end, and may not be in its lowest form.", "eV": {"r²SCAN+rVV10": 0.53, "HSE06-D3(BJ)": 0.47, "rev-vdW-DF2": 0.47, "RPBE": -0.42, "ωB97M-V": 0.5}, "agreement": "The slab's 4 methods with dispersion agree on the sign, and span 0.06 eV, or 11% of r²SCAN+rVV10's value. RPBE, without dispersion, has the opposite sign to r²SCAN+rVV10."}, {"quantity": "reaction energy before anything leaves", "definition": "The energy of the path's end less that of the surface before the step.", "eV": {"r²SCAN+rVV10": 0.08, "HSE06-D3(BJ)": 0.02, "rev-vdW-DF2": 0.08, "RPBE": -0.18, "ωB97M-V": 0.04}, "agreement": "The slab's 4 methods with dispersion agree on the sign, and span 0.06 eV. RPBE, without dispersion, has the opposite sign to r²SCAN+rVV10.", "zero_point_term_to_add_eV": {"r²SCAN+rVV10": 0.01}}, {"quantity": "desorption energy of what leaves", "definition": "The energy of the products apart less that of the path's end. It includes the surface's relaxation afterwards, and no barrier to it was searched for.", "eV": {"r²SCAN+rVV10": 0.45, "HSE06-D3(BJ)": 0.45, "rev-vdW-DF2": 0.39, "RPBE": -0.24, "ωB97M-V": 0.46}, "agreement": "The slab's 4 methods with dispersion agree on the sign, and span 0.07 eV, or 16% of r²SCAN+rVV10's value. RPBE, without dispersion, has the opposite sign to r²SCAN+rVV10."}], "notes": ["Where two minima follow each other on the path, the saddle between them wasn't located. They can differ in conformation or in bonding.", "A separate search over sites and conformers found no product of this equation alone that lies more than 0.05 eV below this path's.", "No rate is given, since the barrier or the vibrations that were calculated don't support one."], "states": {"about": "All of these are r²SCAN+rVV10's, unless a key names another method. An atom's number is its place in the cell, and a bonded neighbour is any atom within about 1.3 times the sum of the covalent radii, which at a saddle can be a mere contact. Energies count from the surface before the step, with any arriving gas far away. An imaginary wavenumber is from DFT's curvature along a direction that the optimiser's model gave, so its size is a lower limit. Stiff vibrations are the harmonic ones above 1300 cm⁻¹, of the atoms around the reacting bonds alone. A slab's gap and edges are those of the whole thin slab at its k-points, surface states and underside included, so they aren't the material's own. Where a molecule has no bound empty level, its LUMO is a state of its box. The dipole is the whole cell's, and is positive where its positive end is on top.", "in_order": [{"state": "the surface before the step", "is": "a minimum", "energy_eV": 0.0, "lengths_Å": {"H140–N164": 1.69, "Si154–O121": 3.23, "O121–H140": 0.99, "Si154–N164": 1.76}, "stiff_vibrations_per_cm": [3178], "bonded_neighbours_Å": {"O121": "H140 0.99, Al107 1.80, Al100 1.87", "H140": "O121 0.99", "Si154": "O114 1.64, N164 1.76, C159 1.87, C155 1.87", "N164": "C163 1.46, C165 1.46, Si154 1.76"}, "bader_charges_e": {"O121": -1.52, "H140": 0.61, "Si154": 3.12, "N164": -1.5}, "gap_eV": {"r²SCAN+rVV10": 4.49, "HSE06-D3(BJ)": 5.09}, "band_edges_from_the_vacuum_eV": {"r²SCAN+rVV10": {"highest_filled": -5.14, "lowest_empty": -0.64}, "HSE06-D3(BJ)": {"highest_filled": -5.81, "lowest_empty": -0.72}}, "dipole_e_Å": 0.82}, {"state": "the path's start", "is": "a minimum", "energy_eV": 0.0, "lengths_Å": {"H140–N164": 1.68, "Si154–O121": 3.23, "O121–H140": 0.99, "Si154–N164": 1.76}}, {"state": "the saddle", "is": "a saddle", "energy_eV": 1.0, "lengths_Å": {"H140–N164": 1.08, "Si154–O121": 2.52, "O121–H140": 1.53, "Si154–N164": 1.93}, "angles_deg": {"O121–H140–N164": 136, "Si154–N164–H140": 91, "H140–O121–Si154": 62, "N164–Si154–O121": 65}, "imaginary_wavenumber_per_cm": 161, "stiff_vibrations_per_cm": [1528, 2560], "bonded_neighbours_Å": {"O121": "Al107 1.77, Al100 1.84", "H140": "N164 1.08", "Si154": "O114 1.63, C159 1.87, C155 1.88, N164 1.93", "N164": "H140 1.08, C163 1.47, C165 1.47, Si154 1.93"}, "bader_charges_e": {"O121": -1.61, "H140": 0.55, "Si154": 3.08, "N164": -1.35}, "gap_eV": {"r²SCAN+rVV10": 4.34, "HSE06-D3(BJ)": 4.98}, "dipole_e_Å": 1.07}, {"state": "intermediate 1", "is": "a minimum", "energy_eV": 0.29, "lengths_Å": {"H140–N164": 1.02, "Si154–O121": 1.77, "O121–H140": 2.12, "Si154–N164": 2.16}}, {"state": "the path's end", "is": "a minimum", "energy_eV": 0.08, "lengths_Å": {"H140–N164": 1.02, "Si154–O121": 1.67, "O121–H140": 2.41, "Si154–N164": 3.61}, "stiff_vibrations_per_cm": [1509, 3466], "bonded_neighbours_Å": {"O121": "Si154 1.67, Al107 1.85, Al100 2.08", "H140": "N164 1.02", "Si154": "O114 1.65, O121 1.67, C159 1.87, C155 1.88", "N164": "H140 1.02, C163 1.45, C165 1.45"}, "bader_charges_e": {"O121": -1.7, "H140": 0.37, "Si154": 3.13, "N164": -1.03}, "gap_eV": {"r²SCAN+rVV10": 4.53, "HSE06-D3(BJ)": 5.21}, "dipole_e_Å": 0.52}, {"state": "the surface after the step", "is": "a minimum", "lengths_Å": {"Si154–O121": 1.66}, "bonded_neighbours_Å": {"O121": "Si154 1.66, Al107 1.84, Al100 2.05", "Si154": "O114 1.64, O121 1.66, C155 1.88, C159 1.88, Al100 2.67"}, "bader_charges_e": {"O121": -1.7, "Si154": 3.14}, "gap_eV": {"r²SCAN+rVV10": 5.11, "HSE06-D3(BJ)": 5.81}, "band_edges_from_the_vacuum_eV": {"r²SCAN+rVV10": {"highest_filled": -5.87, "lowest_empty": -0.76}, "HSE06-D3(BJ)": {"highest_filled": -6.62, "lowest_empty": -0.82}}, "dipole_e_Å": 0.61}, {"state": "the leaving gas", "is": "a molecule of C₂H₇N", "lengths_Å": {"H140–N164": 1.01}, "stiff_vibrations_per_cm": [1477, 3515], "bonded_neighbours_Å": {"H140": "N164 1.01", "N164": "H140 1.01, C163 1.45, C165 1.45"}, "bader_charges_e": {"H140": 0.34, "N164": -1.03}, "homo_lumo_gap_eV": {"r²SCAN+rVV10": 5.15, "HSE06-D3(BJ)": 5.61}}]}, "structures": {"about": "Positions in Å of the reacting groups and the atoms that hold them, with the vacuum along +z. The slab is periodic in its plane, so two bonded atoms may be printed a cell apart. The minima and saddles are r²SCAN+rVV10's.", "the path's start": "Al100 1.80 5.16 11.42; Al107 -0.91 4.69 11.72; O114 1.63 6.68 12.81; O121 0.63 4.20 12.53; H140 0.81 4.44 13.47; Si154 1.64 6.59 14.45; C155 3.30 6.88 15.27; C159 0.50 7.84 15.26; C163 2.03 4.05 15.57; N164 1.09 5.02 15.03; C165 -0.24 4.85 15.58; H166 1.64 3.03 15.42; H167 2.98 4.12 15.05; H168 2.20 4.19 16.65; H169 -0.55 3.80 15.50; H170 -0.96 5.45 15.03; H171 -0.30 5.12 16.65", "the saddle": "Al100 1.76 5.15 11.41; Al107 -0.86 4.69 11.76; O114 1.63 6.63 12.74; O121 0.64 4.33 12.62; H140 1.44 3.80 13.82; Si154 1.61 5.99 14.24; C155 3.08 6.64 15.22; C159 0.15 6.66 15.19; C163 2.88 3.62 15.41; N164 1.65 4.14 14.82; C165 0.47 3.72 15.60; H166 2.81 2.53 15.50; H167 3.72 3.88 14.77; H168 3.03 4.04 16.41; H169 0.44 2.62 15.63; H170 -0.43 4.09 15.12; H171 0.52 4.10 16.62", "the path's end": "Al100 1.83 5.19 11.33; Al107 -0.88 4.71 11.76; O114 1.62 6.63 12.72; O121 0.60 4.43 12.82; H140 0.26 2.91 14.67; Si154 1.17 5.58 13.90; C155 2.46 4.92 15.10; C159 -0.04 6.34 15.11; C163 1.01 1.49 15.88; N164 0.10 2.59 15.62; C165 -1.28 2.19 15.78; H166 0.79 0.60 15.26; H167 2.04 1.80 15.71; H168 0.92 1.18 16.93; H169 -1.55 1.31 15.16; H170 -1.95 3.02 15.54; H171 -1.46 1.93 16.83"}, "run_times": ["search for the lowest product with the learned potential PET-MAD and D3(BJ), 2 runs (171 to 181 atoms): 733 to 1,152 s each on 16 vCPUs (AMD EPYC, Intel Xeon).", "first guesses at the step's saddles with the learned potential PET-MAD and D3(BJ), 2 runs (171 to 181 atoms): 502 to 675 s each on 16 vCPUs (AMD EPYC, Intel Xeon).", "relaxations with a learned potential, and not DFT, 2 runs (161 to 171 atoms): 26 to 46 s each on one shared H100.", "checks of the proposed structures with the learned potential PET-MAD and D3(BJ), 3 runs (171 to 181 atoms): 57 to 356 s each on 8 vCPUs (AMD EPYC, Intel Xeon).", "r²SCAN+rVV10 relaxation in our DFT code, with the learned potential PET-MAD choosing the steps, 11 runs (154 to 171 atoms): 35 to 109 s each on 16 vCPUs (AMD EPYC, Intel Xeon).", "r²SCAN+rVV10 single point in our DFT code, with a search for lower electronic states, 15 runs (154 to 171 atoms): 46 to 92 s each on 16 vCPUs (AMD EPYC).", "r²SCAN+rVV10 relaxation of a molecule in our DFT code, with the learned potential PET-MAD choosing the steps, 3 runs (10 to 27 atoms): 21 to 42 s each on 8 vCPUs (AMD EPYC, Intel Xeon).", "r²SCAN+rVV10 single point of a molecule in our DFT code, with a search for lower electronic states, 3 runs (10 to 27 atoms): 19 to 52 s each on 8 vCPUs (AMD EPYC, Intel Xeon).", "search for the step's paths with the learned potential PET-MAD and D3(BJ) (171 atoms): 3,023 s on 16 vCPUs (Intel Xeon).", "searches for saddles and their ends with a learned potential, and not DFT, 3 runs (171 atoms): 26 to 168 s each on one shared H100.", "turning groups about their bonds, with no energies: 3 s on 4 vCPUs (AMD EPYC).", "r²SCAN+rVV10 search for saddles and their ends in our DFT code, with the learned potential PET-MAD choosing the steps, 2 runs (171 atoms): 470 to 1,378 s each on 16 vCPUs (AMD EPYC).", "rev-vdW-DF2 single point of a molecule in our DFT code, with a search for lower electronic states (10 atoms): 25 s on 8 vCPUs (Intel Xeon).", "RPBE single point of a molecule in our DFT code, with a search for lower electronic states (10 atoms): 17 s on 8 vCPUs (Intel Xeon).", "HSE06-D3(BJ) single point of a molecule in our DFT code, with a search for lower electronic states (10 atoms): 35 s on 8 vCPUs (Intel Xeon).", "ωB97M-V single point of a molecule in our DFT code, with a search for lower electronic states (10 atoms): 115 s on 8 vCPUs (Intel Xeon).", "rev-vdW-DF2 single point in our DFT code, with a search for lower electronic states (171 atoms): 50 s on 16 vCPUs (AMD EPYC).", "RPBE single point in our DFT code, with a search for lower electronic states (171 atoms): 52 s on 16 vCPUs (AMD EPYC).", "HSE06-D3(BJ) single point in our DFT code, with a search for lower electronic states (171 atoms): 34 s on one H200.", "ωB97M-V single point in our DFT code, with a search for lower electronic states (171 atoms): 28 s on one H200.", "rev-vdW-DF2 single points on 3 structures in our DFT code, with a search for lower electronic states (171 atoms): 195 s on 16 vCPUs (AMD EPYC).", "RPBE single points on 3 structures in our DFT code, with a search for lower electronic states (171 atoms): 122 s on 16 vCPUs (AMD EPYC).", "HSE06-D3(BJ) single points on 3 structures in our DFT code, with a search for lower electronic states (171 atoms): 51 s on one H200.", "ωB97M-V single points on 3 structures in our DFT code, with a search for lower electronic states (171 atoms): 69 s on one H200.", "r²SCAN+rVV10 force constants by finite differences in our DFT code, 4 runs (161 to 171 atoms): 427 to 636 s each on 16 vCPUs (AMD EPYC).", "r²SCAN+rVV10 force constants by finite differences in our DFT code (10 atoms): 149 s on 8 vCPUs (Intel Xeon)."]}